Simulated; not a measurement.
{"formula": "Mg4InGa2", "space_group": "P1", "property": "plasma frequency and Fermi velocity", "method": {"name": "r²SCAN", "program": "The DFT code and BoltzTraP2 26.3.1", "known_error": "In our tests on 28 metals, its plasma frequencies missed the measured ones by 13% in the median and were mostly too high, most of all in the magnets Fe and FeSn, at 1.7 and 2.6 times the measured."}, "notes": ["BoltzTraP2 interpolated the bands from 8098 irreducible k-points. The sums over the Fermi surface are at 300 K, without spin–orbit coupling. The plasma frequency is Drude's, unscreened. All electrons are taken to have one mean free path λ, which isn't calculated. Correlations that make electrons heavier are left out."], "structure": {"cell": {"a": 6.028, "b": 7.352, "c": 7.283, "alpha": 101.94, "beta": 101.72, "gamma": 104.43}, "sites": [["Mg", "1a", 0, 0, 0], ["Mg", "1a", 0.0215, 0.6854, 0.6031], ["Mg", "1a", 0.2892, 0.9641, 0.3512], ["Mg", "1a", 0.4081, 0.5523, 0.2875], ["Mg", "1a", 0.5015, 0.4945, 0.7604], ["Mg", "1a", 0.5579, 0.1731, 0.0484], ["Mg", "1a", 0.7734, 0.9438, 0.3459], ["Mg", "1a", 0.9697, 0.3586, 0.8198], ["In", "1a", 0.5811, 0.9009, 0.6877], ["In", "1a", 0.8787, 0.5843, 0.1611], ["Ga", "1a", 0.1021, 0.2926, 0.4069], ["Ga", "1a", 0.1984, 0.0984, 0.7], ["Ga", "1a", 0.3253, 0.7543, 0.9935], ["Ga", "1a", 0.667, 0.3201, 0.4501]], "relaxed_in": "r²SCAN", "starting_structure": "a calculated one from the Alexandria database"}, "values": {"plasma_frequency_eV": 4.6, "rms_fermi_velocity_1e5_m_per_s": 7.1, "resistivity_times_mean_free_path_1e-16_ohm_m2": 17.9, "lowest_plasma_frequency_eV": 3.56, "highest_plasma_frequency_eV": 5.83, "resistivity_times_mean_free_path_along_best_axis_1e-16_ohm_m2": 12.1, "resistivity_times_mean_free_path_along_worst_axis_1e-16_ohm_m2": 26.4}, "ground_state": {"method": "r²SCAN", "program": "dft", "energy_above_hull_meV_per_atom": 77, "magnetic_order": "none"}, "notes_on_the_results": {"notes": ["The plasma frequency is 5.83 eV at 13° from a, 4.09 at 11° from [01−1] and 3.56 at 18° from [011], with a root mean square of 4.60. On their own k-mesh, these sums have 0.34 states per eV and atom at the Fermi level.", "The resistivity times λ is 12.1 × 10⁻¹⁶ Ω m² at 13° from a, 21.0 at 11° from [01−1] and 26.4 at 19° from [011], with a harmonic mean of 17.9."]}, "run_times": {"this_property": ["r²SCAN single point with band energies, 13 runs (14 atoms, 175 k-points): from 30 s (bands at 141 k-points) to 2.4 min (bands at 2,024 k-points) on 16 vCPUs (AMD EPYC), summing to 17 min.", "BoltzTraP2, band interpolation and Boltzmann transport, 4 runs (14 atoms, 6 bands): from 4 s (141 irreducible k-points) to 45 s (2,820 irreducible k-points) on 4 vCPUs (AMD EPYC), summing to 63 s.", "BoltzTraP2, band interpolation and Boltzmann transport (14 atoms, 6 bands, 8,098 irreducible k-points): 2.4 min on 32 vCPUs (Intel Xeon).", "Together these used 5.9 vCPU-hours."]}}